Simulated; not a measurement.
{"formula": "CaSnSe2", "space_group": "R-3m", "property": "band gap", "method": {"name": "HSE06, without phonons or spin–orbit coupling, but for the values that name the coupling", "program": "dft", "known_error": "In our tests on 150 semiconductors to which it gave 1 to 4 eV, HSE06 missed the measured gap by 0.3 eV on average, and was up to about 1 eV too narrow in ionic ones."}, "notes": ["The change that spin–orbit coupling makes to the gap is from HSE06 made self-consistent with it.", "In our tests on 16 gaps under 4 eV, HSE06 with the coupling was 0.2 eV narrower than measured on average, and it can be 1 eV narrower in an ionic crystal.", "Coordinates of k are in the reciprocal axes of the conventional cell."], "caution": "The crystal's structure or ground state is in some doubt; see the notes after the results.", "values": {"band_gap_eV": 1.44, "gap_type": "direct", "valence_top_at": "zone-boundary point k = (0, 0, 1.5)", "conduction_bottom_at": "zone-boundary point k = (0, 0, 1.5)", "least_direct_gap_eV": 1.44, "band_gap_with_spin_orbit_eV": 1.38, "least_direct_gap_with_spin_orbit_eV": 1.38}, "structure": {"cell": {"a": 4.212, "c": 20.916}, "sites": [["Ca", "3a", 0, 0, 0], ["Sn", "3b", 0, 0, 0.5], ["Se", "6c", 0, 0, 0.2526]], "relaxed_in": "r²SCAN+rVV10", "starting_structure": "a calculated one from the Alexandria database"}, "ground_state": {"method": "r²SCAN+rVV10", "program": "dft", "energy_above_hull_meV_per_atom": 73, "band_gap_eV": 1.21, "band_gap_with_spin_orbit_eV": 1.15, "magnetic_order": "none"}, "notes_on_the_results": {"notes": ["The remaining notes are on the crystal's structure and ground state.", "Another structure of this formula, one from Alexandria in space group P4/mmm, lies 49 meV per atom below the crystal."]}, "run_times": {"this_property": ["HSE06 single point with band energies (4 atoms, 196 k-points, bands at 2 k-points): 20 s on 16 vCPUs (Intel Xeon).", "HSE06 single point (4 atoms, 32 k-points): 6 s on 16 vCPUs (Intel Xeon).", "HSE06+SOC single point (4 atoms, 32 k-points): 24 s on 16 vCPUs (Intel Xeon).", "Together these used 13 vCPU-minutes."]}}